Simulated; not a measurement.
{"formula": "Cd4TeS3", "space_group": "R3m", "property": "band gap", "method": {"name": "HSE06, without phonons or spin–orbit coupling, but for the values that name the coupling", "program": "dft"}, "notes": ["The change that spin–orbit coupling makes to the gap is from HSE06 made self-consistent with it.", "The gap with the coupling is the one to compare with measurement.", "In our tests on 16 gaps under 4 eV, HSE06 with the coupling was 0.2 eV narrower than measured on average, and it can be 1 eV narrower in an ionic crystal."], "structure": {"cell": {"a": 4.249, "c": 41.766}, "sites": [["Cd", "3a", 0, 0, 0], ["Cd", "3a", 0, 0, 0.2364], ["Cd", "3a", 0, 0, 0.4906], ["Cd", "3a", 0, 0, 0.745], ["Te", "3a", 0, 0, 0.3038], ["S", "3a", 0, 0, 0.0603], ["S", "3a", 0, 0, 0.5514], ["S", "3a", 0, 0, 0.8058]], "relaxed_in": "r²SCAN+rVV10", "starting_structure": "a calculated one from the Alexandria database"}, "values": {"band_gap_eV": 0.67, "gap_type": "direct", "valence_top_at": "Γ", "conduction_bottom_at": "Γ", "least_direct_gap_eV": 0.67, "band_gap_with_spin_orbit_eV": 0.36, "least_direct_gap_with_spin_orbit_eV": 0.36}, "ground_state": {"method": "r²SCAN+rVV10", "program": "dft", "energy_above_hull_meV_per_atom": 39, "band_gap_eV": 0.21, "band_gap_with_spin_orbit_eV": 0.0, "magnetic_order": "none"}, "notes_on_the_results": {"on_the_method": {"known_error": "In our tests on 27 semiconductors to which it gave under 1 eV, HSE06 missed the measured gap by 0.2 eV on average."}}, "run_times": {"this_property": ["HSE06 single point (8 atoms, 100 k-points): 28 s on 16 vCPUs (AMD EPYC).", "HSE06 single point with band energies (8 atoms, 100 k-points, bands at 3 k-points): 65 s on 16 vCPUs (AMD EPYC).", "HSE06+SOC single point with band energies, 3 runs (8 atoms, 100 k-points): from 3.8 min (bands at 1 k-point) to 4.8 min (bands at 3 k-points) on 32 vCPUs, summing to 13 min.", "Together these used 7.4 vCPU-hours."]}}